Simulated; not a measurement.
{"series": "Sn adatoms on metals' bcc (211) faces", "what_changes": "the substrate's metal", "about": "These values are gathered from the members' own records, and the series may have further members that aren't given here. A pair of members is compared in the methods that have both. The methods disagree on it if two put it in opposite orders, each by more than any stated margin, and it's otherwise too close to tell if one is within that margin. Signs are counted likewise. A percentage is null where the mean size is within the margin. Agreement between methods doesn't show that they're right.", "quantities": [{"quantity": "barrier for hopping, in the easiest direction, in eV", "methods_and_checks": ["Plane-wave PAW in the DFT code. Sites and paths were searched on a learned potential that was corrected to each member's first method, and were converged in every semilocal one, while any hybrid's values are single points. A barrier for hopping is the highest saddle on the lowest route that was found from the adatom's lowest site to a copy of it, less that site's energy. On flat faces, mostly of metals, r²SCAN+rVV10's barriers have a median error of 26% against 87 measurements, which misses our mark of 20%."], "members": [{"member": "Mo(211)", "note": "Its own record lists a doubt.", "r²SCAN+rVV10": 0.399, "PBEsol": 0.379, "RPBE": 0.326}, {"member": "W(211)", "note": "Its own record lists a doubt.", "PBEsol": 0.352, "r²SCAN+rVV10": 0.384, "RPBE": 0.301}], "agreement": {"margin": 0.02, "all methods": {"on_each_member's_sign": {"agree": 2, "disagree": 0}, "on_each_pair's_order": {"agree": 0, "disagree": 0, "too_close_to_tell": 1}}, "PBEsol against r²SCAN+rVV10": {"on_each_member's_sign": {"agree": 2, "disagree": 0}, "on_each_pair's_order": {"agree": 0, "disagree": 0, "too_close_to_tell": 1}, "mean_difference": -0.026, "mean_absolute_difference_as_percent_of_the_mean_size": 6.6, "mean_absolute_difference_in_changes_between_members_as_percent_of_their_mean_size": null}, "RPBE against r²SCAN+rVV10": {"on_each_member's_sign": {"agree": 2, "disagree": 0}, "on_each_pair's_order": {"agree": 0, "disagree": 0, "too_close_to_tell": 1}, "mean_difference": -0.078, "mean_absolute_difference_as_percent_of_the_mean_size": 19.9, "mean_absolute_difference_in_changes_between_members_as_percent_of_their_mean_size": null}}}, {"quantity": "barrier for hopping, in any other direction, in eV", "methods_and_checks": ["Plane-wave PAW in the DFT code. Sites and paths were searched on a learned potential that was corrected to each member's first method, and were converged in every semilocal one, while any hybrid's values are single points. A barrier for hopping is the highest saddle on the lowest route that was found from the adatom's lowest site to a copy of it, less that site's energy. On flat faces, mostly of metals, r²SCAN+rVV10's barriers have a median error of 26% against 87 measurements, which misses our mark of 20%."], "members": [{"member": "Mo(211)", "note": "Its own record lists a doubt.", "r²SCAN+rVV10": 1.696, "PBEsol": 1.69, "RPBE": 1.415}, {"member": "W(211)", "note": "Its own record lists a doubt.", "PBEsol": 1.574, "r²SCAN+rVV10": 1.59, "RPBE": 1.308}], "agreement": {"margin": 0.02, "all methods": {"on_each_member's_sign": {"agree": 2, "disagree": 0}, "on_each_pair's_order": {"agree": 1, "disagree": 0}}, "PBEsol against r²SCAN+rVV10": {"on_each_member's_sign": {"agree": 2, "disagree": 0}, "on_each_pair's_order": {"agree": 1, "disagree": 0}, "mean_difference": -0.011, "mean_absolute_difference_as_percent_of_the_mean_size": 0.7, "mean_absolute_difference_in_changes_between_members_as_percent_of_their_mean_size": 9.4}, "RPBE against r²SCAN+rVV10": {"on_each_member's_sign": {"agree": 2, "disagree": 0}, "on_each_pair's_order": {"agree": 1, "disagree": 0}, "mean_difference": -0.281, "mean_absolute_difference_as_percent_of_the_mean_size": 17.1, "mean_absolute_difference_in_changes_between_members_as_percent_of_their_mean_size": 0.9}}}, {"quantity": "adsorption energy, in eV", "methods_and_checks": ["Plane-wave PAW in the DFT code. Sites and paths were searched on a learned potential that was corrected to each member's first method, and were converged in every semilocal one, while any hybrid's values are single points. An adsorption energy is from the clean slab and the free atom, and is negative where the atom binds. Against 26 measured adsorption energies of metal atoms, nearly all on metals, r²SCAN+rVV10's median error is 26% (0.53 eV; always guessing the measured median gives 15%), and it binds too strongly in 21. That misses our mark of 10%."], "members": [{"member": "Mo(211)", "note": "Its own record lists a doubt.", "r²SCAN+rVV10": -5.304, "PBEsol": -5.37, "RPBE": -4.377}, {"member": "W(211)", "note": "Its own record lists a doubt.", "PBEsol": -5.45, "r²SCAN+rVV10": -5.425, "RPBE": -4.476}], "agreement": {"margin": 0.02, "all methods": {"on_each_member's_sign": {"agree": 2, "disagree": 0}, "on_each_pair's_order": {"agree": 1, "disagree": 0}}, "PBEsol against r²SCAN+rVV10": {"on_each_member's_sign": {"agree": 2, "disagree": 0}, "on_each_pair's_order": {"agree": 1, "disagree": 0}, "mean_difference": -0.0455, "mean_absolute_difference_as_percent_of_the_mean_size": 0.8, "mean_absolute_difference_in_changes_between_members_as_percent_of_their_mean_size": 33.9}, "RPBE against r²SCAN+rVV10": {"on_each_member's_sign": {"agree": 2, "disagree": 0}, "on_each_pair's_order": {"agree": 1, "disagree": 0}, "mean_difference": 0.938, "mean_absolute_difference_as_percent_of_the_mean_size": 17.5, "mean_absolute_difference_in_changes_between_members_as_percent_of_their_mean_size": 18.2}}}]}